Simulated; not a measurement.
{"formula": "CrFeRuGe", "space_group": "F-43m", "property": "plasma frequency and Fermi velocity", "method": {"name": "r²SCAN", "program": "The DFT code and BoltzTraP2 26.3.1", "known_error": "In our tests on 28 metals, its plasma frequencies missed the measured ones by 13% in the median and were mostly too high, most of all in the magnets Fe and FeSn, at 1.7 and 2.6 times the measured."}, "notes": ["BoltzTraP2 interpolated the bands from 512 irreducible k-points. The sums over the Fermi surface are at 300 K, without spin–orbit coupling, averaged over magnetic domains. The plasma frequency is Drude's, unscreened. All electrons are taken to have one mean free path λ, which isn't calculated. Correlations that make electrons heavier are left out.", "These are the figures of the magnetic order that is given, and can change much with that order.", "The remaining notes are on the crystal's structure and ground state.", "r²SCAN puts the magnetic metals Cr, Fe and Co too low in energy beside many of their compounds, so one that has been made can seem unstable, most of all where that element is among its competing phases.", "r²SCAN can give a metal moments that are too large, or that the real one lacks, and can choose the wrong order."], "caution": "Some of these results are doubtful; see the notes after them.", "values": {"plasma_frequency_eV": 0.5, "rms_fermi_velocity_1e5_m_per_s": 1.41, "resistivity_times_mean_free_path_1e-16_ohm_m2": 356}, "structure": {"cell": {"a": 5.842}, "sites": [["Cr", "4a", 0, 0, 0], ["Fe", "4c", 0.25, 0.25, 0.25], ["Ru", "4d", 0.75, 0.75, 0.75], ["Ge", "4b", 0.5, 0.5, 0.5]], "relaxed_in": "r²SCAN", "starting_structure": "a calculated one from the Open Quantum Materials Database"}, "ground_state": {"method": "r²SCAN", "program": "dft", "energy_above_hull_meV_per_atom": 153, "magnetic_order": "antiferromagnetic"}, "notes_on_the_results": {"notes": ["On their own k-mesh, these sums have 0.060 states per eV and atom at the Fermi level.", "In this method it has few carriers, whose number rests on a slight overlap of the bands, so these figures are only rough.", "The remaining notes are on the crystal's structure and ground state.", "In its magnetic order, a distortion shifts atoms by up to 0.02 Å, which is averaged out in the structure that is given."]}, "run_times": {"this_property": ["r²SCAN single point with band energies, 5 runs (8 atoms, 864 k-points, spin-polarised): from 17 s (bands at 98 k-points) to 49 s (bands at 320 k-points) on 16 vCPUs (AMD EPYC), summing to 2.5 min.", "BoltzTraP2, band interpolation and Boltzmann transport, 3 runs (8 atoms, 14 bands): from 4 s (98 irreducible k-points) to 5 s (512 irreducible k-points) on 4 vCPUs (Intel Xeon), summing to 14 s.", "Together these used 41 vCPU-minutes."]}}